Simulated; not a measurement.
{"formula": "Hf2Co4Ga3", "space_group": "C2/m", "property": "electric field gradients and quadrupole couplings", "method": {"name": "r²SCAN", "program": "dft", "known_error": "In our tests on 74 crystals, none a known magnet or with a U, 83 quadrupole couplings lay typically 10% from the measured ones, but small ones can be far off, and in four salts with nearly degenerate d orbitals Fe's Mössbauer splittings were mostly 1.6 to 3 times too large."}, "notes": ["The gradients are for atoms at rest. Vzz is the tensor's principal value of largest size. A coupling is the size of eQVzz/h, for the isotope's tabulated quadrupole moment Q (Stone, IAEA, INDC(NDS)-0833, 2021). A site's number counts its element's sites in the structure's order.", "Spin–orbit coupling is left out, which can move the gradients at and beside Hf. In our tests it moved some heavy elements' by next to nothing, and Bi's in Bi₂Se₃ by over half.", "The gradients are those of the magnetic state, whose order, uneven filling of the orbitals or slight distortion can give a site a gradient or an asymmetry that the structure's symmetry forbids. Where it makes a site's atoms differ, the largest is given. An NQR line leaves out the hyperfine field of that order, which would split it.", "The remaining notes are on the crystal's structure and ground state.", "r²SCAN puts the magnetic metals Cr, Fe and Co too low in energy beside many of their compounds, so one that has been made can seem unstable, most of all where that element is among its competing phases.", "r²SCAN can give a metal moments that are too large, or that the real one lacks, and can choose the wrong order."], "caution": "Some of these results are doubtful; see the notes after them.", "values": {"sites": {"Hf": {"Vzz_1e21_V_per_m2": 14.1, "asymmetry": 0.26, "isotope": "177Hf", "quadrupole_coupling_size_MHz": 1152, "highest_NQR_line_MHz": 245}, "Co1": {"Vzz_1e21_V_per_m2": -4.53, "asymmetry": 0.3, "isotope": "59Co", "quadrupole_coupling_size_MHz": 46.0, "highest_NQR_line_MHz": 9.77}, "Co2": {"Vzz_1e21_V_per_m2": 0.38, "asymmetry": 0.96, "isotope": "59Co", "quadrupole_coupling_size_MHz": 3.87, "highest_NQR_line_MHz": 0.745}, "Ga1": {"Vzz_1e21_V_per_m2": 0.79, "asymmetry": 0.12, "Vzz_axis": "towards a neighbouring Co", "isotope": "69Ga", "quadrupole_coupling_size_MHz": 3.25, "highest_NQR_line_MHz": 1.63}, "Ga2": {"Vzz_1e21_V_per_m2": -5.54, "asymmetry": 0.07, "Vzz_axis": "towards a neighbouring Co", "isotope": "69Ga", "quadrupole_coupling_size_MHz": 22.9, "highest_NQR_line_MHz": 11.5}}}, "structure": {"cell": {"a": 7.471, "b": 4.323, "c": 7.862, "beta": 96.63}, "sites": [["Hf", "4i", 0.3605, 0, 0.2225], ["Co", "4i", 0.0418, 0, 0.3423], ["Co", "4i", 0.3202, 0, 0.8948], ["Ga", "2a", 0, 0, 0], ["Ga", "4i", 0.2833, 0, 0.588]], "relaxed_in": "r²SCAN", "starting_structure": "a calculated one from the Alexandria database"}, "ground_state": {"method": "r²SCAN", "program": "dft", "energy_above_hull_meV_per_atom": 68, "magnetic_order": "antiferromagnetic", "kind_of_order_is_decided_in_this_method": false}, "notes_on_the_results": {"notes": ["By Löwdin's projections, Ga1's p orbital along the axis of Vzz holds 0.91 electrons, and the two across it 0.92 each on average; Ga2's p orbital along the axis of Vzz holds 0.92 electrons, and the two across it 0.84 each on average. These counts move charge from anions to cations, so they compare only between sites with like neighbours, and to about 0.03 electron. In our tests an imbalance of under 0.2 electron followed the gradient poorly.", "At Hf, Co1 and Co2, a coarser mesh of k-points may change the gradient by up to a quarter, or by 0.04 × 10²¹ V/m² where it is small.", "Where the asymmetry is near 1, Vzz's sign and axis say little.", "The remaining notes are on the crystal's structure and ground state.", "The magnetic order is undecided, since the lowest states are too close to rank with confidence."]}, "run_times": {"this_property": ["r²SCAN single point with electric field gradients, 2 runs (18 atoms, spin-polarised): 84 s (384 k-points) and 2.7 min (756 k-points) on 16 vCPUs (AMD EPYC).", "r²SCAN single point (18 atoms, 392 k-points, spin-polarised): 5.8 min on 16 vCPUs (Intel Xeon).", "Together these used 2.6 vCPU-hours."]}}